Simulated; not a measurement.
{"formula": "Ba3Er2P4S16", "space_group": "Pbcn", "property": "the gap and the moments in a hybrid functional", "method": {"name": "a hybrid functional, starting from the crystal as relaxed in r²SCAN", "program": "dft", "settings": {"hybrid": "r2SCANh"}, "run_in": "r²SCANh", "as_run": ["The DFT code calculated the crystal as relaxed in r²SCAN, with no atom moved, in r²SCANh, which has 10% exact exchange at every range, with the rest of exchange and correlation from r²SCAN."], "in_general": "Bands and any moments are made self-consistent in the hybrid from the ground state's magnetic order, with atoms held and without spin–orbit coupling. The less a crystal screens, the more exact exchange it needs. In our tests against 125 nonmagnetic solids' measured gaps, HSE06 was mostly nearer where PBE0 gave under 5 eV, which averaged 0.5 too wide. PBE0 was nearer above. Beyond 6.5 eV both fell short. The DFT code gives the levels and the moments, and our own scripts find the band edges among them.", "caveats": ["The 4f electrons of Er are held in the core, so these bands lack their levels, some of which may really lie inside a gap.", "Our PAW files hold the 4f electrons of Er in the core, as those of a trivalent ion, so its 4f moments and levels are left out unless a method treats that shell by name."]}, "notes": ["The DFT code calculated the crystal as relaxed in r²SCAN, with no atom moved, in r²SCANh, which has 10% exact exchange at every range, with the rest of exchange and correlation from r²SCAN.", "The 4f electrons of Er are held in the core, so these bands lack their levels, some of which may really lie inside a gap."], "values": {"band_gap_by_r²SCANh_in_eV": 3.38}, "structure": {"cell": {"a": 19.251, "b": 10.324, "c": 12.657}, "sites": [["Ba", "4c", 0, 0.117, 0.25], ["Ba", "8d", 0.2269, 0.2103, 0.6086], ["Er", "8d", 0.0731, 0.3721, 0.8874], ["P", "8d", 0.102, 0.495, 0.14], ["P", "8d", 0.131, 0.0643, 0.9514], ["S", "8d", 0.0159, 0.3881, 0.0984], ["S", "8d", 0.0321, 0.1217, 0.9152], ["S", "8d", 0.068, 0.3209, 0.6706], ["S", "8d", 0.1472, 0.0709, 0.1125], ["S", "8d", 0.1499, 0.1138, 0.3938], ["S", "8d", 0.1512, 0.4339, 0.2701], ["S", "8d", 0.1666, 0.4955, 0.5138], ["S", "8d", 0.191, 0.2106, 0.8854]], "relaxed_in": "r²SCAN", "starting_structure": "a measured one from the Crystallography Open Database"}, "notes_on_the_results": {"notes": ["Band gap (r²SCANh): 3.38 eV, indirect, from Γ to a point near k = (0.04, 0.21, 0.22). At their nearest, the two edges' k-points lie 0.17 Å⁻¹ apart. The least direct gap is 3.40 eV, at a point near k = (0, 0, 0.17). r²SCAN's own gap is 2.75 eV, and its least direct gap is 2.77 eV. Here k is in the reciprocal axes of the conventional cell."]}, "run_times": {"this_calculation": ["r²SCANh single point with band energies (100 atoms, 2 k-points, bands at 2 k-points): 67 min on 32 vCPUs (AMD EPYC)."]}}